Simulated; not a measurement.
{"formula": "Sr3HoRhO6", "space_group": "R-3c", "property": "effective masses", "method": {"name": "r²SCAN without spin–orbit coupling or phonons, as the bare bands' conductivity masses, averaged over each edge's carriers at 300 K", "program": "Our DFT code and BoltzTraP2 26.3.1"}, "notes": ["A carrier's mass is the harmonic mean over directions.", "The distance to the next band is the least at one k-point, among the states within 0.1 eV of the edge.", "Real 4f levels, which are left out, can lie within the gap, and then take the place of a band edge.", "Coordinates of k are in the reciprocal axes of the conventional cell.", "The remaining notes are on the crystal's structure and ground state.", "Ho is calculated as trivalent, with its 4f electrons held in the core, so their moment and levels are left out. Its PAW file is pslibrary's, regenerated with an added f projector that was set by agreement with VASP.", "The gap in r²SCAN is usually too narrow, but the 4f levels that are left out, above all Pr's and Tb's, can really lie inside a wide gap, and make the real one narrower still."], "caution": "Some of these results are doubtful; see the notes after them.", "structure": {"cell": {"a": 9.77, "c": 11.289}, "sites": [["Sr", "18e", 0.3694, 0, 0.25], ["Ho", "6a", 0, 0, 0.25], ["Rh", "6b", 0, 0, 0], ["O", "36f", 0.022, 0.1782, 0.387]], "relaxed_in": "r²SCAN", "starting_structure": "a calculated one from the Materials Project"}, "values": {"electron_mass_mₑ": 5.4, "electron_masses_by_direction_mₑ": {"in the ab plane": 6.4, "along c": 4.1}, "electron_density_of_states_mass_mₑ": 14, "effective_density_of_conduction_states_at_300_K_per_cm3": 1.3e+21, "conduction_bottom_at": "near k = (0.48, 0.05, 0.25)", "distance_to_the_next_conduction_band_eV": 0.0, "hole_mass_mₑ": 5.1, "hole_masses_by_direction_mₑ": {"in the ab plane": 4.9, "along c": 5.5}, "hole_density_of_states_mass_mₑ": 10, "effective_density_of_valence_states_at_300_K_per_cm3": 8.3e+20, "valence_top_at": "zone-boundary point k = (0.5, 0.5, 0)", "distance_to_the_next_valence_band_eV": 0.0}, "ground_state": {"method": "r²SCAN", "program": "our DFT code", "energy_above_hull_meV_per_atom": 0, "magnetic_order_without_4f_moments": "none"}, "notes_on_the_results": {"notes": ["HSE06 puts the valence top at Γ, so the holes' masses may differ from these."], "on_the_method": {"known_error": "We have no test on bands as narrow as its electrons' and holes', whose masses depend strongly on the functional, and whose real carriers often hop as small polarons."}}, "run_times": {"this_property": ["Our DFT code, r²SCAN single point with band energies, 2 runs (22 atoms, 32 k-points): 9 s (bands at 1 k-point) and 23 s (bands at 28 k-points) on 4 vCPUs (AMD EPYC).", "Our DFT code, r²SCAN single point with band energies, 4 runs (22 atoms, 32 k-points): from 22 s (bands at 255 k-points) to 38 s (bands at 320 k-points) on 16 vCPUs (AMD EPYC), summing to 2.0 min.", "BoltzTraP2, band interpolation and Boltzmann transport (22 atoms, 10 bands, 423 irreducible k-points): 5 s on 4 vCPUs (AMD EPYC).", "Together these used 34 vCPU-minutes."]}}